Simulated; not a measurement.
{"formula": "ZrTe5", "space_group": "Cm", "property": "band gap under pressure", "method": {"name": "r²SCAN+rVV10, from cells of slightly less and more volume with the shape and atoms relaxed, at 0 K", "program": "dft", "known_error": "In our tests of r²SCAN on nine mostly stiff crystals without moments, the gap's dE/d ln V was on average 1.0 eV from the measured one and its dE/dP 7 meV per GPa, though a soft crystal's error per GPa can be many times that."}, "notes": ["Its molecules, chains or layers are only weakly bound to one another, so the modulus, and any slope per GPa, is rough.", "The remaining notes are on the crystal's structure and ground state.", "With spin–orbit coupling a gap in r²SCAN+rVV10 is usually too narrow, so it needn't be nearer the real one than the gap without."], "caution": "Some of these results are doubtful; see the notes after them.", "structure": {"cell": {"a": 13.897, "b": 3.998, "c": 8.904, "beta": 127.44}, "sites": [["Zr", "2a", 0, 0, 0], ["Te", "2a", 0.0572, 0, 0.7295], ["Te", "2a", 0.3664, 0, 0.681], ["Te", "2a", 0.5167, 0, 0.2618], ["Te", "2a", 0.6951, 0, 0.191], ["Te", "2a", 0.7523, 0, 0.9094]], "relaxed_in": "r²SCAN+rVV10", "starting_structure": "a calculated one from the Alexandria database"}, "values": {"gap_slope_with_pressure_meV_per_GPa": -82.5, "gap_slope_with_log_volume_eV": 1.63, "least_direct_gap_slope_with_log_volume_eV": -0.24, "hydrostatic_bulk_modulus_GPa": 19.8}, "ground_state": {"method": "r²SCAN+rVV10", "program": "dft", "energy_above_hull_meV_per_atom": 41, "band_gap_eV": 0.4, "band_gap_with_spin_orbit_eV": 0.16, "magnetic_order": "none"}, "notes_on_the_results": {"notes": ["With 2% less and more volume (steps of 0.02 in ln V), and the shape and atoms relaxed, the pressure changes by +0.43 and −0.36 GPa, which is a bulk modulus of 19.8 GPa. Each 1% of volume changes a by 0.30%, b by 0.11% and c by 0.57%, and the angles too.", "The r²SCAN+rVV10 gap changes by −34 meV when squeezed and by +31 meV when stretched, so dE/d ln V is 1.63 eV and dE/dP is −82.5 meV per GPa.", "The least direct gap changes by +5 meV when squeezed and by −5 meV when stretched, so its dE/d ln V is −0.24 eV and its dE/dP is 12.1 meV per GPa.", "A slope of under 1 eV in the volume is within the method's error, so even its sign is unsure.", "Spin–orbit coupling more than halves the gap in r²SCAN+rVV10, so these values, which leave it out, may be far off.", "The remaining notes are on the crystal's structure and ground state.", "The crystal lies 41 meV per atom above another structure of this formula, one from the Materials Project in space group Cmcm.", "In r²SCAN+rVV10, a gap as narrow as this crystal's is often half the real one, or less."]}, "run_times": {"this_property": ["r²SCAN+rVV10 relaxation in a fixed cell, 7 runs (6 atoms, 225 k-points): from 10 s (1 step) to 36 s (6 steps) on 16 vCPUs (AMD EPYC), summing to 2.6 min.", "r²SCAN+rVV10 single point with band energies, 3 runs (6 atoms, 135 k-points): from 18 s (bands at 64 k-points) to 22 s (bands at 67 k-points) on 4 vCPUs (AMD EPYC), summing to 60 s.", "Together these used 46 vCPU-minutes."]}}